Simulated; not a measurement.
{"material": "amorphous SiO₂/largely crystalline HfO₂ with an oxide layer of 50% Mg and 50% Th", "family": "dipole layers between amorphous silica and largely crystalline hafnia", "design": {"dopant": "Th", "codopant": "Mg", "share": 50}, "added_cations_1e14_per_cm2": {"Mg": 3.63, "Th": 3.63}, "method": "Learned potentials made this structure. NEP89 quenched the two films, and PET-MAD relaxed them, and then, with every mass set to 25 u, melted the middle of the stack at 5000 K, held it at 3200 K for 4.5 ps, cooled it to 1400 K in 9 ps and then to 100 K, and relaxed it. r²SCAN at 500 eV (PAW, Γ point, dipole correction) then relaxed it for up to 12 steps, towards 0.12 eV/Å. Atoms tagged 0 stayed where the potentials put them, and those tagged 2 moved as one body. The undoped stacks' and crystalline oxides' values were calculated beforehand in the DFT code, with the same PAW files. A threshold shift is the vacuum step of a blank, which is the same stack with a layer of HfO₂, less this stack's.", "check_against_measurements": "This method missed its check: for six elements, differences between mean shifts were 0.32 V off, where 0.25 was allowed and predicting no change gives 0.44. That supports a large change's direction, and not its size. The other quantities are unchecked. No measured shift was compared for Th.", "limits": "There is no silicon channel, gate metal or fixed charge, and the layer was put at the interface by hand. The potentials have no explicit long-range electrostatics. PET-MAD's energies favour large dipoles more than r²SCAN's do, so it probably exaggerates differences between layers. The slab's free faces can set its gap. The melt's height is fixed by an assumed volume for each oxide, which the added thickness mostly repeats.", "note": "This is one small glass. Its step scatters from glass to glass by 0.6 to 1.2 V, depending on the layer, so only the mean of many is a prediction. A state's shares are as the DFT code divides it among the atoms, and another division would give other shares.", "zero_of_the_shifts": "The blank only adds HfO₂ to HfO₂, which should shift nothing, yet its vacuum step lies 0.26 ± 0.05 V from that of the stack with no layer, for an unknown cause. So the zero of these shifts is unsure by about that much, and those from the blank were mostly more negative than the measured ones.", "threshold_shift_of_all_cells_V": {"mean": -0.279, "standard_error": 0.066, "cells": 128, "mean_from_the_stack_with_no_layer": -0.014}, "r2SCAN": {"vacuum_step_hafnia_less_silica_eV": -0.955, "slab_gap_eV": 4.097, "highest_filled_state_shares": {"O": 0.96, "Si": 0.0, "Hf": 0.04, "Th": 0.0, "Mg": 0.0}, "lowest_empty_state_shares": {"O": 0.43, "Si": 0.03, "Hf": 0.27, "Th": 0.25, "Mg": 0.02}, "threshold_shift_V": -0.216, "largest_force_left_eV_per_angstrom": 0.083, "dopants": {"Mg": {"effective_coordination_number": 4.03, "oxygen_bond_angstrom": 2.026, "share_of_its_oxygens_on_Si": 0.38, "share_of_its_oxygens_on_Hf": 0.62}, "Th": {"effective_coordination_number": 5.19, "oxygen_bond_angstrom": 2.305, "share_of_its_oxygens_on_Si": 0.29, "share_of_its_oxygens_on_Hf": 0.71}}, "Si_O_Si_bridges": 42, "oxygens_on_one_Si": 12, "O_O_bonds": 0}, "structure_from_the_learned_potentials": {"cell_angstrom": [10.5, 10.5, 29.0], "elements": "O O O O O Si Si O O O O O O O Si O O Si O O O Si Si Si Si O O Si O O O Si O Si O O O O O O O Si O O O Si O Si O O Si Si O O Si O Si O O Si Si O O O Si O Si O O Si O Si Hf Hf Hf Hf Hf O O O O Hf O O Hf O Hf Hf Hf O O O O Hf O Hf O O O O O O O O O O O O O O O Hf Hf O Hf O Hf O O O Hf O Hf O O O O Hf O Hf O Hf Hf Hf O O O O O O O O O Hf O O Th O Mg Th O Mg O O O O O Mg Mg Th O O O Th", "tags": "11101111001111100001111010001011000001101101100001000001001011000110000121212121212221212211122211122221221121121221221211112211111121221221221111111111111111111111", "positions_angstrom": [[2.848, 8.506, 13.061], [2.497, 7.638, 10.538], [2.144, 4.506, 10.131], [6.349, 4.383, 5.834], [6.849, 9.042, 9.273], [3.306, 7.47, 11.969], [3.35, 4.798, 11.171], [4.585, 5.306, 10.281], [3.03, 7.819, 6.187], [0.044, 4.913, 8.565], [10.431, 0.5, 9.831], [0.451, 0.304, 13.949], [7.976, 0.523, 10.505], [6.682, 5.421, 12.056], [2.973, 1.129, 10.873], [4.617, 9.996, 6.355], [5.6, 1.878, 5.841], [1.66, 4.864, 8.621], [2.139, 3.711, 7.589], [2.867, 5.886, 12.302], [7.528, 8.907, 11.977], [6.918, 2.736, 14.43], [2.483, 8.871, 9.504], [7.954, 4.515, 6.099], [5.808, 6.192, 10.916], [3.749, 8.804, 8.536], [10.024, 2.492, 7.52], [2.183, 3.877, 5.968], [5.826, 2.64, 10.36], [4.959, 3.397, 7.914], [9.108, 10.099, 15.711], [0.015, 9.628, 14.949], [3.728, 3.622, 5.538], [8.817, 10.15, 6.235], [9.662, 0.844, 5.503], [1.021, 2.878, 5.373], [1.15, 9.013, 8.534], [1.785, 1.908, 11.578], [6.616, 6.565, 9.562], [2.187, 6.271, 8.026], [9.741, 5.144, 12.62], [5.182, 2.469, 11.842], [5.723, 0.973, 8.314], [9.304, 8.683, 10.048], [2.598, 10.138, 10.487], [6.803, 7.678, 8.386], [1.872, 5.429, 5.56], [10.202, 9.527, 9.017], [5.679, 7.827, 7.217], [4.296, 1.061, 11.946], [5.149, 3.364, 6.286], [10.038, 2.383, 5.893], [9.385, 9.998, 7.736], [8.171, 4.303, 7.714], [5.798, 0.552, 6.731], [3.523, 1.892, 9.55], [9.48, 3.697, 8.462], [8.848, 3.365, 5.353], [4.03, 3.612, 12.083], [4.233, 8.568, 7.022], [7.863, 9.392, 10.494], [9.04, 2.952, 9.823], [7.244, 10.468, 6.352], [8.555, 5.945, 5.582], [9.135, 7.288, 6.302], [6.483, 2.542, 12.795], [5.017, 2.234, 9.014], [8.223, 7.359, 7.66], [0.26, 7.228, 6.479], [1.817, 6.752, 6.515], [8.934, 8.699, 5.5], [9.309, 1.46, 10.524], [0.982, 1.259, 23.211], [4.863, 4.745, 19.438], [3.577, 3.01, 22.126], [2.48, 9.707, 17.437], [8.825, 6.51, 22.103], [3.867, 3.079, 19.912], [2.46, 4.758, 21.831], [8.939, 8.234, 17.891], [7.705, 4.76, 21.818], [2.823, 2.365, 18.317], [4.948, 3.014, 23.6], [7.39, 10.004, 23.636], [6.242, 1.258, 23.222], [9.34, 10.039, 19.739], [3.578, 6.511, 22.123], [10.325, 4.764, 19.543], [8.823, 10.009, 22.102], [2.134, 3.007, 23.647], [10.017, 8.276, 14.133], [3.823, 6.421, 19.974], [7.031, 7.182, 15.121], [6.242, 4.759, 23.22], [10.192, 3.009, 23.578], [0.986, 4.757, 23.213], [4.439, 6.255, 14.981], [2.81, 2.389, 14.231], [3.898, 0.487, 18.294], [4.987, 1.266, 21.641], [4.987, 8.26, 21.639], [7.391, 6.51, 23.634], [2.133, 6.51, 23.64], [1.671, 3.025, 16.668], [7.706, 8.259, 21.815], [10.234, 1.263, 21.621], [9.06, 3.021, 20.031], [3.484, 4.846, 17.894], [10.235, 8.263, 21.623], [8.48, 3.113, 14.32], [5.824, 6.949, 17.571], [6.244, 8.257, 23.218], [10.175, 8.067, 19.533], [7.39, 3.011, 23.636], [0.986, 8.26, 23.211], [3.347, 7.838, 17.224], [3.575, 10.013, 22.122], [4.946, 10.013, 23.594], [8.935, 6.39, 19.809], [2.132, 10.01, 23.644], [2.455, 6.577, 18.542], [0.989, 6.401, 19.978], [5.353, 0.759, 16.85], [6.593, 9.503, 16.608], [10.193, 6.511, 23.577], [4.946, 6.511, 23.599], [1.446, 8.504, 18.738], [5.024, 7.909, 15.971], [1.484, 0.758, 18.492], [0.113, 4.264, 16.425], [9.132, 4.269, 17.797], [10.459, 6.23, 13.963], [8.823, 3.01, 22.103], [10.397, 1.445, 19.503], [2.459, 1.262, 21.828], [10.234, 4.758, 21.625], [1.107, 3.163, 19.373], [2.461, 8.263, 21.83], [4.985, 4.764, 21.64], [6.849, 1.093, 18.143], [10.19, 10.015, 23.576], [7.706, 1.259, 21.825], [9.34, 1.463, 17.833], [8.316, 10.217, 17.625], [1.137, 9.379, 16.039], [9.498, 2.06, 12.013], [7.774, 6.249, 17.35], [3.918, 9.989, 15.901], [6.123, 5.819, 13.956], [3.582, 4.102, 15.41], [0.843, 5.552, 17.665], [7.813, 2.84, 18.474], [9.416, 5.735, 15.534], [4.368, 2.546, 16.876], [1.228, 4.806, 14.691], [5.394, 9.012, 14.152], [6.486, 1.336, 15.13], [3.736, 10.004, 13.869], [8.32, 3.846, 12.286], [0.776, 2.404, 13.436], [6.589, 4.421, 18.577], [4.946, 7.389, 11.682], [6.005, 4.016, 14.877], [7.467, 9.261, 14.16]]}, "structure_after_r2SCAN": {"cell_angstrom": [10.5, 10.5, 29.0], "elements": "O O O O O Si Si O O O O O O O Si O O Si O O O Si Si Si Si O O Si O O O Si O Si O O O O O O O Si O O O Si O Si O O Si Si O O Si O Si O O Si Si O O O Si O Si O O Si O Si Hf Hf Hf Hf Hf O O O O Hf O O Hf O Hf Hf Hf O O O O Hf O Hf O O O O O O O O O O O O O O O Hf Hf O Hf O Hf O O O Hf O Hf O O O O Hf O Hf O Hf Hf Hf O O O O O O O O O Hf O O Th O Mg Th O Mg O O O O O Mg Mg Th O O O Th", "tags": "11101111001111100001111010001011000001101101100001000001001011000110000121212121212221212211122211122221221121121221221211112211111121221221221111111111111111111111", "positions_angstrom": [[2.681, 8.385, 13.033], [2.432, 7.576, 10.487], [2.118, 4.443, 10.117], [6.349, 4.383, 5.834], [6.851, 9.062, 9.221], [3.207, 7.393, 11.931], [3.326, 4.732, 11.15], [4.544, 5.252, 10.242], [3.03, 7.819, 6.187], [0.044, 4.913, 8.565], [10.428, 0.496, 9.829], [0.364, 0.138, 13.96], [7.963, 0.517, 10.478], [6.578, 5.375, 12.048], [2.981, 1.09, 10.838], [4.617, 9.996, 6.355], [5.6, 1.878, 5.841], [1.66, 4.864, 8.621], [2.139, 3.711, 7.589], [2.793, 5.81, 12.258], [7.425, 8.864, 11.903], [6.837, 2.611, 14.493], [2.474, 8.839, 9.496], [7.954, 4.515, 6.099], [5.743, 6.162, 10.894], [3.749, 8.804, 8.536], [10.024, 2.492, 7.52], [2.183, 3.877, 5.968], [5.82, 2.639, 10.364], [4.959, 3.397, 7.914], [8.938, 9.862, 15.64], [-0.145, 9.427, 14.882], [3.728, 3.622, 5.538], [8.817, 10.15, 6.235], [9.662, 0.844, 5.503], [1.021, 2.878, 5.373], [1.15, 9.013, 8.534], [1.781, 1.856, 11.532], [6.575, 6.577, 9.565], [2.187, 6.271, 8.026], [9.62, 5.077, 12.578], [5.171, 2.431, 11.839], [5.723, 0.973, 8.314], [9.295, 8.684, 10.043], [2.616, 10.084, 10.499], [6.803, 7.678, 8.386], [1.872, 5.429, 5.56], [10.202, 9.527, 9.017], [5.679, 7.827, 7.217], [4.312, 1.024, 11.882], [5.149, 3.364, 6.286], [10.038, 2.383, 5.893], [9.385, 9.998, 7.736], [8.171, 4.303, 7.714], [5.798, 0.552, 6.731], [3.516, 1.86, 9.513], [9.48, 3.697, 8.462], [8.848, 3.365, 5.353], [4.02, 3.578, 12.094], [4.233, 8.568, 7.022], [7.845, 9.388, 10.462], [9.044, 2.937, 9.814], [7.244, 10.468, 6.352], [8.555, 5.945, 5.582], [9.135, 7.288, 6.302], [6.459, 2.498, 12.825], [5.014, 2.231, 9.013], [8.223, 7.359, 7.66], [0.26, 7.228, 6.479], [1.817, 6.752, 6.515], [8.934, 8.699, 5.5], [9.296, 1.449, 10.514], [0.76, 0.946, 23.099], [4.638, 4.454, 19.334], [3.354, 2.697, 22.014], [2.269, 9.427, 17.377], [8.603, 6.196, 21.99], [3.626, 2.802, 19.795], [2.238, 4.445, 21.718], [8.718, 7.951, 17.787], [7.483, 4.447, 21.706], [2.562, 2.081, 18.216], [4.725, 2.701, 23.487], [7.167, 9.691, 23.524], [6.019, 0.945, 23.11], [9.108, 9.742, 19.64], [3.355, 6.198, 22.011], [10.109, 4.463, 19.43], [8.601, 9.696, 21.99], [1.912, 2.694, 23.535], [9.869, 8.118, 14.002], [3.6, 6.122, 19.875], [6.855, 6.962, 15.089], [6.02, 4.446, 23.107], [9.97, 2.696, 23.466], [0.764, 4.444, 23.101], [4.254, 6.065, 14.911], [2.819, 2.147, 14.199], [3.665, 0.238, 18.232], [4.764, 0.953, 21.528], [4.765, 7.947, 21.527], [7.168, 6.197, 23.522], [1.91, 6.197, 23.527], [1.438, 2.768, 16.538], [7.484, 7.946, 21.703], [10.012, 0.95, 21.509], [8.832, 2.73, 19.916], [3.277, 4.61, 17.775], [10.012, 7.95, 21.511], [8.41, 2.996, 14.45], [5.63, 6.724, 17.526], [6.021, 7.944, 23.106], [9.948, 7.763, 19.43], [7.168, 2.698, 23.524], [0.764, 7.948, 23.098], [3.151, 7.578, 17.169], [3.353, 9.7, 22.01], [4.724, 9.7, 23.482], [8.714, 6.082, 19.687], [1.909, 9.697, 23.531], [2.22, 6.31, 18.468], [0.766, 6.106, 19.899], [5.148, 0.536, 16.832], [6.386, 9.278, 16.527], [9.971, 6.198, 23.465], [4.724, 6.198, 23.487], [1.226, 8.225, 18.671], [4.826, 7.701, 15.937], [1.233, 0.469, 18.373], [-0.119, 4.024, 16.283], [8.917, 3.978, 17.659], [10.407, 6.102, 13.901], [8.601, 2.697, 21.991], [10.154, 1.149, 19.398], [2.236, 0.949, 21.716], [10.012, 4.445, 21.513], [0.877, 2.857, 19.286], [2.239, 7.95, 21.717], [4.762, 4.451, 21.528], [6.623, 0.805, 18.133], [9.968, 9.702, 23.464], [7.483, 0.946, 21.712], [9.102, 1.179, 17.734], [8.092, 9.936, 17.563], [0.955, 9.064, 15.965], [9.453, 2.017, 12.02], [7.561, 5.972, 17.258], [3.73, 9.751, 15.872], [5.945, 5.644, 13.922], [3.448, 3.919, 15.418], [0.63, 5.252, 17.593], [7.588, 2.56, 18.367], [9.347, 5.625, 15.465], [4.172, 2.318, 16.853], [1.122, 4.564, 14.588], [5.21, 8.816, 14.103], [6.344, 1.218, 15.155], [3.562, 9.852, 13.884], [8.252, 3.731, 12.329], [0.78, 2.217, 13.431], [6.367, 4.149, 18.468], [4.843, 7.344, 11.641], [5.913, 3.891, 14.928], [7.294, 8.999, 14.114]]}, "run_times": ["melt and quench of 2 cells with the learned potential PET-MAD, 64 runs (164 atoms): 2,047 to 6,307 s each on 4 vCPUs (AMD EPYC, Intel Xeon).", "r²SCAN relaxation, 128 runs (164 atoms): 174 to 1,179 s each on 16 vCPUs (AMD EPYC, Intel Xeon).", "HSE06 single point, 4 runs (164 atoms): 700 to 747 s each on 16 vCPUs (AMD EPYC)."]}